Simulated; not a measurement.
{"formula": "RbLiRe2O8", "space_group": "C2/m", "property": "Bader charges", "method": {"name": "r²SCAN, with Bader's analysis of the density", "program": "our DFT code", "known_error": "In our tests on over 100 crystals, our DFT code's and VASP's mean charges of an element differed by 0.01 e in the median, and by about 0.3 e at most, in perchlorates, where our DFT code's match a calculation with all the electrons."}, "notes": ["Sites are numbered by element in the order of the structure's list, and are given only where an element's atoms differ by 0.05 e or more.", "A Bader charge is not an oxidation state: in a salt it's usually smaller, and in an alloy it also counts how the atoms share the space.", "Our own script averages the atoms' charges, and gives any maximum of the density on a bond between two like atoms of a non-metal or metalloid to those atoms.", "The values leave out spin–orbit coupling.", "The remaining notes are on the crystal's structure and ground state.", "The gap in r²SCAN is typically 20 to 30% too narrow, by our tests."], "structure": {"cell": {"a": 11.44, "b": 5.557, "c": 7.331, "beta": 116.26}, "sites": [["Rb", "2a", 0, 0, 0], ["Li", "2d", 0, 0.5, 0.5], ["Re", "4i", 0.1947, 0, 0.6629], ["O", "4i", 0.1827, 0, 0.4196], ["O", "4i", 0.356, 0, 0.8392], ["O", "8j", 0.1157, 0.2495, 0.6975]], "relaxed_in": "r²SCAN", "starting_structure": "a calculated one from the Alexandria database"}, "values": {"mean_charges_e": {"Rb": 0.93, "Li": 0.92, "Re": 2.92, "O": -0.96}, "charges_of_unlike_sites_e": {"O1": -0.96, "O2": -0.92, "O3": -0.99}, "mean_basin_volumes_Å3": {"Rb": 27.8, "Li": 3.7, "Re": 11.5, "O": 18.9}}, "ground_state": {"method": "r²SCAN", "program": "our DFT code", "energy_above_hull_meV_per_atom": 48, "magnetic_order": "none"}, "run_times": {"this_property": ["Our DFT code, r²SCAN single point with Bader charges (12 atoms, 200 k-points): 36 s on 4 vCPUs (Intel Xeon)."]}}